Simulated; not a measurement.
{"series": "Fluorite oxides with 2 La on cation sites and 1 anion vacancy, in a cell of 32 formula units, as a (111) film at -1% strain", "what_changes": "the host", "about": "These values are gathered from the members' own records, and the series may have further members that aren't given here. A pair of members is compared in the methods that have both. The methods disagree on it if two put it in opposite orders, each by more than any stated margin, and it's otherwise too close to tell if one is within that margin. Signs are counted likewise. A percentage is null where the mean size is within the margin. Agreement between methods doesn't show that they're right.", "quantities": [{"quantity": "the monoclinic (P2₁/c) phase's energy over that of the polar phase in the film's named orientation, in meV per formula unit", "methods_and_checks": ["DFT, from structures that the learned potential PET-MAD proposed. Each semilocal functional has its own relaxations, and any other method is a single point on those of r²SCAN+rVV10. A film is a bulk cell, strained from its own composition's stress-free polar phase. This phase takes its lowest orientation on that plane in r²SCAN+rVV10, while the polar one that it's set against isn't turned. The other methods mostly keep that orientation, which needn't be their lowest. The nearest checks against measurements follow, for r²SCAN+rVV10. The tetragonal phase's energy over the monoclinic's at 0 K, against the heats of that change in hot HfO2 and ZrO2: 28% too high on 2 values (mark 30%); the change is 98% off. This missed our marks. Whether the dopants with which one lab found a high remanent polarisation (Y, La, Sr, Ba, Nd, Sm and Er) favour polar over monoclinic HfO2, at 6.25%, more than those with a low one (Al, Ga, In, Mg, Co and Ni): 42 of 42 pairs go the right way. This met our marks. The order within either group wasn't tested. Which way HfO2's phases move with more Y, Sr, Ba, Mg or Ce, against experiment: 5 of 6 go the right way. This met our marks. The wrong one is Mg's."], "members": [{"member": "Hf0.5Zr0.5O2", "note": "Its own record lists a doubt. The cell that is listed as the monoclinic phase is strongly distorted, and lies 28% of the way to the polar phase.", "r²SCAN": 99.3, "PBEsol": 92.0, "LDA": 95.0, "HSE06": 112.2}, {"member": "HfO2", "note": "No value, as the monoclinic phase distorted past our own limits for counting it as that phase."}, {"member": "ZrO2", "note": "Its own record lists a doubt. The cell that is listed as the monoclinic phase is strongly distorted, and lies 28% of the way to the polar phase.", "r²SCAN": 91.7, "PBEsol": 84.8, "LDA": 87.8, "HSE06": 100.3}]}, {"quantity": "the tetragonal (P4₂/nmc) phase's energy over that of the polar phase in the film's named orientation, in meV per formula unit", "methods_and_checks": ["DFT, from structures that the learned potential PET-MAD proposed. Each semilocal functional has its own relaxations, and any other method is a single point on those of r²SCAN+rVV10. A film is a bulk cell, strained from its own composition's stress-free polar phase. This phase takes its lowest orientation on that plane in r²SCAN+rVV10, while the polar one that it's set against isn't turned. The other methods mostly keep that orientation, which needn't be their lowest. The nearest checks against measurements follow, for r²SCAN+rVV10. The tetragonal phase's energy over the monoclinic's at 0 K, against the heats of that change in hot HfO2 and ZrO2: 28% too high on 2 values (mark 30%); the change is 98% off. This missed our marks. Whether the dopants with which one lab found a high remanent polarisation (Y, La, Sr, Ba, Nd, Sm and Er) favour polar over monoclinic HfO2, at 6.25%, more than those with a low one (Al, Ga, In, Mg, Co and Ni): 42 of 42 pairs go the right way. This met our marks. The order within either group wasn't tested. Which way HfO2's phases move with more Y, Sr, Ba, Mg or Ce, against experiment: 5 of 6 go the right way. This met our marks. The wrong one is Mg's."], "members": [{"member": "Hf0.5Zr0.5O2", "note": "Its own record lists a doubt. The cell that is listed as tetragonal is so only on average. It has distorted with the cell's own period, and only 50% of the Hf and Zr that could have eight bonds keep them. An undistorted tetragonal phase would lie higher.", "r²SCAN+rVV10": 8.7, "r²SCAN": 8.8, "PBEsol": 7.3, "LDA": -2.1, "HSE06": 4.3}, {"member": "HfO2", "note": "Its own record lists a doubt. The cell that is listed as tetragonal is so only on average. It has distorted with the cell's own period, and only 34% of the Hf and Zr that could have eight bonds keep them. An undistorted tetragonal phase would lie higher.", "r²SCAN+rVV10": 27.4, "r²SCAN": 28.6, "PBEsol": 22.9, "LDA": 16.7, "HSE06": 20.7}, {"member": "ZrO2", "note": "Its own record lists a doubt. Of the Hf and Zr that could have eight bonds in the tetragonal cell, fewer keep them in r²SCAN (69%) than in r²SCAN+rVV10 (95%). So that cell has distorted there, and part of the difference between the functionals is one of structure.", "r²SCAN+rVV10": -7.9, "PBEsol": -7.6, "LDA": -23.4, "HSE06": -3.2}]}, {"quantity": "the best-oriented polar phase's energy over that of the polar phase in the film's named orientation, in meV per formula unit", "methods_and_checks": ["DFT, from structures that the learned potential PET-MAD proposed. Each semilocal functional has its own relaxations, and any other method is a single point on those of r²SCAN+rVV10. A film is a bulk cell, strained from its own composition's stress-free polar phase. This phase takes its lowest orientation on that plane in r²SCAN+rVV10, while the polar one that it's set against isn't turned. The other methods mostly keep that orientation, which needn't be their lowest. The nearest checks against measurements follow, for r²SCAN+rVV10. The tetragonal phase's energy over the monoclinic's at 0 K, against the heats of that change in hot HfO2 and ZrO2: 28% too high on 2 values (mark 30%); the change is 98% off. This missed our marks. Whether the dopants with which one lab found a high remanent polarisation (Y, La, Sr, Ba, Nd, Sm and Er) favour polar over monoclinic HfO2, at 6.25%, more than those with a low one (Al, Ga, In, Mg, Co and Ni): 42 of 42 pairs go the right way. This met our marks. The order within either group wasn't tested. Which way HfO2's phases move with more Y, Sr, Ba, Mg or Ce, against experiment: 5 of 6 go the right way. This met our marks. The wrong one is Mg's."], "members": [{"member": "Hf0.5Zr0.5O2", "r²SCAN+rVV10": 0.0, "r²SCAN": 0.0, "PBEsol": 0.0, "LDA": 0.0, "HSE06": -0.2}, {"member": "HfO2", "r²SCAN+rVV10": 0.0, "r²SCAN": 0.0, "PBEsol": 0.0, "LDA": 0.0, "HSE06": 0.0}, {"member": "ZrO2", "r²SCAN+rVV10": 0.0, "r²SCAN": 0.0, "PBEsol": 0.0, "LDA": 0.0, "HSE06": 0.0}], "agreement": {"margin": 2.0, "all methods": {"on_each_member's_sign": {"agree": 0, "disagree": 0, "too_close_to_tell": 3}, "on_each_pair's_order": {"agree": 0, "disagree": 0, "too_close_to_tell": 3}}, "r²SCAN against r²SCAN+rVV10": {"on_each_member's_sign": {"agree": 0, "disagree": 0, "too_close_to_tell": 3}, "on_each_pair's_order": {"agree": 0, "disagree": 0, "too_close_to_tell": 3}, "mean_difference": 0.0, "mean_absolute_difference_as_percent_of_the_mean_size": null, "mean_absolute_difference_in_changes_between_members_as_percent_of_their_mean_size": null}, "PBEsol against r²SCAN+rVV10": {"on_each_member's_sign": {"agree": 0, "disagree": 0, "too_close_to_tell": 3}, "on_each_pair's_order": {"agree": 0, "disagree": 0, "too_close_to_tell": 3}, "mean_difference": 0.0, "mean_absolute_difference_as_percent_of_the_mean_size": null, "mean_absolute_difference_in_changes_between_members_as_percent_of_their_mean_size": null}, "LDA against r²SCAN+rVV10": {"on_each_member's_sign": {"agree": 0, "disagree": 0, "too_close_to_tell": 3}, "on_each_pair's_order": {"agree": 0, "disagree": 0, "too_close_to_tell": 3}, "mean_difference": 0.0, "mean_absolute_difference_as_percent_of_the_mean_size": null, "mean_absolute_difference_in_changes_between_members_as_percent_of_their_mean_size": null}, "HSE06 against r²SCAN+rVV10": {"on_each_member's_sign": {"agree": 0, "disagree": 0, "too_close_to_tell": 3}, "on_each_pair's_order": {"agree": 0, "disagree": 0, "too_close_to_tell": 3}, "mean_difference": -0.0667, "mean_absolute_difference_as_percent_of_the_mean_size": null, "mean_absolute_difference_in_changes_between_members_as_percent_of_their_mean_size": null}}}, {"quantity": "the polar phase's gap, in eV", "methods_and_checks": ["DFT, from structures that the learned potential PET-MAD proposed. Each semilocal functional has its own relaxations, and any other method is a single point on those of r²SCAN+rVV10. A film is a bulk cell, strained from its own composition's stress-free polar phase. The gap counts a defect's level. The nearest checks against measurements follow. The HSE06 gap, against a film of Hf0.5Zr0.5O2: 6% too high on 1 value (mark 10%). This met our marks."], "members": [{"member": "Hf0.5Zr0.5O2", "r²SCAN+rVV10": 3.95, "r²SCAN": 4.0, "PBEsol": 3.48, "LDA": 3.45, "HSE06": 5.02}, {"member": "HfO2", "r²SCAN+rVV10": 3.98, "r²SCAN": 4.03, "PBEsol": 3.5, "LDA": 3.46, "HSE06": 5.05}, {"member": "ZrO2", "r²SCAN+rVV10": 3.84, "r²SCAN": 3.89, "PBEsol": 3.39, "LDA": 3.37, "HSE06": 4.9}], "agreement": {"margin": 0.03, "all methods": {"on_each_member's_sign": {"agree": 3, "disagree": 0}, "on_each_pair's_order": {"agree": 2, "disagree": 0, "too_close_to_tell": 1}}, "r²SCAN against r²SCAN+rVV10": {"on_each_member's_sign": {"agree": 3, "disagree": 0}, "on_each_pair's_order": {"agree": 2, "disagree": 0, "too_close_to_tell": 1}, "mean_difference": 0.05, "mean_absolute_difference_as_percent_of_the_mean_size": 1.3, "mean_absolute_difference_in_changes_between_members_as_percent_of_their_mean_size": 0.0}, "PBEsol against r²SCAN+rVV10": {"on_each_member's_sign": {"agree": 3, "disagree": 0}, "on_each_pair's_order": {"agree": 2, "disagree": 0, "too_close_to_tell": 1}, "mean_difference": -0.467, "mean_absolute_difference_as_percent_of_the_mean_size": 11.9, "mean_absolute_difference_in_changes_between_members_as_percent_of_their_mean_size": 21.4}, "LDA against r²SCAN+rVV10": {"on_each_member's_sign": {"agree": 3, "disagree": 0}, "on_each_pair's_order": {"agree": 2, "disagree": 0, "too_close_to_tell": 1}, "mean_difference": -0.497, "mean_absolute_difference_as_percent_of_the_mean_size": 12.7, "mean_absolute_difference_in_changes_between_members_as_percent_of_their_mean_size": 35.7}, "HSE06 against r²SCAN+rVV10": {"on_each_member's_sign": {"agree": 3, "disagree": 0}, "on_each_pair's_order": {"agree": 2, "disagree": 0, "too_close_to_tell": 1}, "mean_difference": 1.07, "mean_absolute_difference_as_percent_of_the_mean_size": 27.2, "mean_absolute_difference_in_changes_between_members_as_percent_of_their_mean_size": 7.1}}}, {"quantity": "the barrier to uniform reversal by the tetragonal structure, in meV per formula unit", "methods_and_checks": ["DFT, from structures that the learned potential PET-MAD proposed. Each semilocal functional has its own relaxations, and any other method is a single point on those of r²SCAN+rVV10. A film is a bulk cell, strained from its own composition's stress-free polar phase. A barrier is its top over the starting state, so it leaves out the larger climb from any lower structure on the way. Barriers have no measured values. The nearest checks against measurements follow, for r²SCAN+rVV10. The steepest slope of a uniform reversal's energy against its polarisation, on the route where it's least, against the coercive fields along c of (111) HfO2 films with Ce, Y or Zr: 7.7 times as large on 5 values (mark 50%). This missed our marks. Films switch by nuclei and moving walls."], "members": [{"member": "Hf0.5Zr0.5O2", "r²SCAN+rVV10": 67.7, "r²SCAN": 64.8, "PBEsol": 57.7, "LDA": 58.0, "HSE06": 60.2}, {"member": "HfO2", "r²SCAN+rVV10": 81.4, "r²SCAN": 75.6, "PBEsol": 72.9, "LDA": 77.1, "HSE06": 68.1}, {"member": "ZrO2", "note": "Its own record lists a doubt. In LDA, the reversed state of the route by the tetragonal structure relaxed to a structure nearer to the tetragonal phase.", "r²SCAN+rVV10": 49.3, "r²SCAN": 47.7, "PBEsol": 44.9, "HSE06": 45.6}], "agreement": {"margin": 2.0, "all methods": {"on_each_member's_sign": {"agree": 3, "disagree": 0}, "on_each_pair's_order": {"agree": 3, "disagree": 0}}, "r²SCAN against r²SCAN+rVV10": {"on_each_member's_sign": {"agree": 3, "disagree": 0}, "on_each_pair's_order": {"agree": 3, "disagree": 0}, "mean_difference": -3.43, "mean_absolute_difference_as_percent_of_the_mean_size": 5.2, "mean_absolute_difference_in_changes_between_members_as_percent_of_their_mean_size": 13.1}, "PBEsol against r²SCAN+rVV10": {"on_each_member's_sign": {"agree": 3, "disagree": 0}, "on_each_pair's_order": {"agree": 3, "disagree": 0}, "mean_difference": -7.63, "mean_absolute_difference_as_percent_of_the_mean_size": 11.5, "mean_absolute_difference_in_changes_between_members_as_percent_of_their_mean_size": 17.4}, "HSE06 against r²SCAN+rVV10": {"on_each_member's_sign": {"agree": 3, "disagree": 0}, "on_each_pair's_order": {"agree": 3, "disagree": 0}, "mean_difference": -8.17, "mean_absolute_difference_as_percent_of_the_mean_size": 12.3, "mean_absolute_difference_in_changes_between_members_as_percent_of_their_mean_size": 29.9}, "LDA against r²SCAN+rVV10": {"on_each_member's_sign": {"agree": 2, "disagree": 0}, "on_each_pair's_order": {"agree": 1, "disagree": 0}, "mean_difference": -7.0, "mean_absolute_difference_as_percent_of_the_mean_size": 9.4, "mean_absolute_difference_in_changes_between_members_as_percent_of_their_mean_size": 39.4}}}, {"quantity": "the barrier to uniform reversal across the cation planes, in meV per formula unit", "methods_and_checks": ["DFT, from structures that the learned potential PET-MAD proposed. Each semilocal functional has its own relaxations, and any other method is a single point on those of r²SCAN+rVV10. A film is a bulk cell, strained from its own composition's stress-free polar phase. A barrier is its top over the starting state, so it leaves out the larger climb from any lower structure on the way. Barriers have no measured values. The nearest checks against measurements follow, for r²SCAN+rVV10. The steepest slope of a uniform reversal's energy against its polarisation, on the route where it's least, against the coercive fields along c of (111) HfO2 films with Ce, Y or Zr: 7.7 times as large on 5 values (mark 50%). This missed our marks. Films switch by nuclei and moving walls."], "members": [{"member": "Hf0.5Zr0.5O2", "r²SCAN+rVV10": 131.8, "r²SCAN": 142.9, "PBEsol": 133.9, "LDA": 131.5, "HSE06": 158.9}, {"member": "HfO2", "r²SCAN+rVV10": 148.3, "r²SCAN": 159.8, "PBEsol": 148.6, "LDA": 146.0, "HSE06": 173.0}, {"member": "ZrO2", "r²SCAN+rVV10": 118.8, "r²SCAN": 130.0, "PBEsol": 121.9, "LDA": 119.9, "HSE06": 148.0}], "agreement": {"margin": 2.0, "all methods": {"on_each_member's_sign": {"agree": 3, "disagree": 0}, "on_each_pair's_order": {"agree": 3, "disagree": 0}}, "r²SCAN against r²SCAN+rVV10": {"on_each_member's_sign": {"agree": 3, "disagree": 0}, "on_each_pair's_order": {"agree": 3, "disagree": 0}, "mean_difference": 11.3, "mean_absolute_difference_as_percent_of_the_mean_size": 8.5, "mean_absolute_difference_in_changes_between_members_as_percent_of_their_mean_size": 1.4}, "PBEsol against r²SCAN+rVV10": {"on_each_member's_sign": {"agree": 3, "disagree": 0}, "on_each_pair's_order": {"agree": 3, "disagree": 0}, "mean_difference": 1.83, "mean_absolute_difference_as_percent_of_the_mean_size": 1.4, "mean_absolute_difference_in_changes_between_members_as_percent_of_their_mean_size": 9.5}, "LDA against r²SCAN+rVV10": {"on_each_member's_sign": {"agree": 3, "disagree": 0}, "on_each_pair's_order": {"agree": 3, "disagree": 0}, "mean_difference": -0.5, "mean_absolute_difference_as_percent_of_the_mean_size": 0.9, "mean_absolute_difference_in_changes_between_members_as_percent_of_their_mean_size": 11.5}, "HSE06 against r²SCAN+rVV10": {"on_each_member's_sign": {"agree": 3, "disagree": 0}, "on_each_pair's_order": {"agree": 3, "disagree": 0}, "mean_difference": 27.0, "mean_absolute_difference_as_percent_of_the_mean_size": 20.3, "mean_absolute_difference_in_changes_between_members_as_percent_of_their_mean_size": 15.3}}}, {"quantity": "the barrier on the lowest free path found, in meV per formula unit", "methods_and_checks": ["DFT, from structures that the learned potential PET-MAD proposed. Each semilocal functional has its own relaxations, and any other method is a single point on those of r²SCAN+rVV10. A film is a bulk cell, strained from its own composition's stress-free polar phase. A barrier is its top over the starting state, so it leaves out the larger climb from any lower structure on the way. On a free path the rows of atoms needn't reverse in step, so its barrier depends on the cell's size. The main method is r²SCAN+rVV10. The other methods have only the saddle that is highest in the main one. Barriers have no measured values. The nearest checks against measurements follow, for r²SCAN+rVV10. The steepest slope of a uniform reversal's energy against its polarisation, on the route where it's least, against the coercive fields along c of (111) HfO2 films with Ce, Y or Zr: 7.7 times as large on 5 values (mark 50%). This missed our marks. Films switch by nuclei and moving walls."], "members": [{"member": "Hf0.5Zr0.5O2", "r²SCAN+rVV10": 35.6, "r²SCAN": 41.8, "PBEsol": 38.1, "LDA": 35.7, "HSE06": 48.5}, {"member": "HfO2", "r²SCAN+rVV10": 39.8, "r²SCAN": 42.6, "PBEsol": 38.9, "LDA": 38.6, "HSE06": 43.2}, {"member": "ZrO2", "r²SCAN+rVV10": 32.9, "r²SCAN": 31.7, "PBEsol": 29.7, "LDA": 28.2, "HSE06": 29.5}], "agreement": {"margin": 2.0, "all methods": {"on_each_member's_sign": {"agree": 3, "disagree": 0}, "on_each_pair's_order": {"agree": 2, "disagree": 1}}, "r²SCAN against r²SCAN+rVV10": {"on_each_member's_sign": {"agree": 3, "disagree": 0}, "on_each_pair's_order": {"agree": 2, "disagree": 0, "too_close_to_tell": 1}, "mean_difference": 2.6, "mean_absolute_difference_as_percent_of_the_mean_size": 9.4, "mean_absolute_difference_in_changes_between_members_as_percent_of_their_mean_size": 107.2}, "PBEsol against r²SCAN+rVV10": {"on_each_member's_sign": {"agree": 3, "disagree": 0}, "on_each_pair's_order": {"agree": 2, "disagree": 0, "too_close_to_tell": 1}, "mean_difference": -0.533, "mean_absolute_difference_as_percent_of_the_mean_size": 6.1, "mean_absolute_difference_in_changes_between_members_as_percent_of_their_mean_size": 82.6}, "LDA against r²SCAN+rVV10": {"on_each_member's_sign": {"agree": 3, "disagree": 0}, "on_each_pair's_order": {"agree": 3, "disagree": 0}, "mean_difference": -1.93, "mean_absolute_difference_as_percent_of_the_mean_size": 5.5, "mean_absolute_difference_in_changes_between_members_as_percent_of_their_mean_size": 69.6}, "HSE06 against r²SCAN+rVV10": {"on_each_member's_sign": {"agree": 3, "disagree": 0}, "on_each_pair's_order": {"agree": 2, "disagree": 1}, "mean_difference": 4.3, "mean_absolute_difference_as_percent_of_the_mean_size": 18.2, "mean_absolute_difference_in_changes_between_members_as_percent_of_their_mean_size": 236.2}}}, {"quantity": "the polarisation that reverses by the tetragonal structure, in μC/cm²", "methods_and_checks": ["DFT, from structures that the learned potential PET-MAD proposed. Each semilocal functional has its own relaxations, and any other method is a single point on those of r²SCAN+rVV10. A film is a bulk cell, strained from its own composition's stress-free polar phase. The nearest checks against measurements follow, for r²SCAN+rVV10. The polarisation by the tetragonal route, against spontaneous ones inferred from Y-doped HfO2 films: 12% off on 3 values (mark 20%). This met our marks. That polarisation, against √3 times the remanent one of (111) HfO2 films with Ce, Y or Zr: 2.1 times as large on 5 values (mark 20%); the changes are 46% off; 2 of 2 go the right way. This missed our marks. A remanent value counts only the part of a film that is polar and switches."], "members": [{"member": "Hf0.5Zr0.5O2", "r²SCAN+rVV10": 48.7, "r²SCAN": 46.9, "PBEsol": 48.9, "LDA": 50.2}, {"member": "HfO2", "r²SCAN+rVV10": 49.3, "r²SCAN": 47.5, "PBEsol": 49.4, "LDA": 51.2}, {"member": "ZrO2", "note": "Its own record lists a doubt. In LDA, the reversed state of the route by the tetragonal structure relaxed to a structure nearer to the tetragonal phase.", "r²SCAN+rVV10": 46.0, "r²SCAN": 44.4, "PBEsol": 46.5}], "agreement": {"margin": 0.3, "all methods": {"on_each_member's_sign": {"agree": 3, "disagree": 0}, "on_each_pair's_order": {"agree": 3, "disagree": 0}}, "r²SCAN against r²SCAN+rVV10": {"on_each_member's_sign": {"agree": 3, "disagree": 0}, "on_each_pair's_order": {"agree": 3, "disagree": 0}, "mean_difference": -1.73, "mean_absolute_difference_as_percent_of_the_mean_size": 3.6, "mean_absolute_difference_in_changes_between_members_as_percent_of_their_mean_size": 6.1}, "PBEsol against r²SCAN+rVV10": {"on_each_member's_sign": {"agree": 3, "disagree": 0}, "on_each_pair's_order": {"agree": 3, "disagree": 0}, "mean_difference": 0.267, "mean_absolute_difference_as_percent_of_the_mean_size": 0.6, "mean_absolute_difference_in_changes_between_members_as_percent_of_their_mean_size": 12.1}, "LDA against r²SCAN+rVV10": {"on_each_member's_sign": {"agree": 2, "disagree": 0}, "on_each_pair's_order": {"agree": 1, "disagree": 0}, "mean_difference": 1.7, "mean_absolute_difference_as_percent_of_the_mean_size": 3.5, "mean_absolute_difference_in_changes_between_members_as_percent_of_their_mean_size": 66.7}}}, {"quantity": "the polarisation that reverses across the cation planes, in μC/cm²", "methods_and_checks": ["DFT, from structures that the learned potential PET-MAD proposed. Each semilocal functional has its own relaxations, and any other method is a single point on those of r²SCAN+rVV10. A film is a bulk cell, strained from its own composition's stress-free polar phase. The nearest checks against measurements follow, for r²SCAN+rVV10. The polarisation by the tetragonal route, against spontaneous ones inferred from Y-doped HfO2 films: 12% off on 3 values (mark 20%). This met our marks. That polarisation, against √3 times the remanent one of (111) HfO2 films with Ce, Y or Zr: 2.1 times as large on 5 values (mark 20%); the changes are 46% off; 2 of 2 go the right way. This missed our marks. A remanent value counts only the part of a film that is polar and switches."], "members": [{"member": "Hf0.5Zr0.5O2", "r²SCAN+rVV10": 64.2, "r²SCAN": 65.6, "PBEsol": 64.7, "LDA": 64.4}, {"member": "HfO2", "r²SCAN+rVV10": 65.3, "r²SCAN": 66.7, "PBEsol": 65.6, "LDA": 65.2}, {"member": "ZrO2", "r²SCAN+rVV10": 64.2, "r²SCAN": 65.6, "PBEsol": 64.7, "LDA": 64.7}], "agreement": {"margin": 0.3, "all methods": {"on_each_member's_sign": {"agree": 3, "disagree": 0}, "on_each_pair's_order": {"agree": 2, "disagree": 0, "too_close_to_tell": 1}}, "r²SCAN against r²SCAN+rVV10": {"on_each_member's_sign": {"agree": 3, "disagree": 0}, "on_each_pair's_order": {"agree": 2, "disagree": 0, "too_close_to_tell": 1}, "mean_difference": 1.4, "mean_absolute_difference_as_percent_of_the_mean_size": 2.2, "mean_absolute_difference_in_changes_between_members_as_percent_of_their_mean_size": 0.0}, "PBEsol against r²SCAN+rVV10": {"on_each_member's_sign": {"agree": 3, "disagree": 0}, "on_each_pair's_order": {"agree": 2, "disagree": 0, "too_close_to_tell": 1}, "mean_difference": 0.433, "mean_absolute_difference_as_percent_of_the_mean_size": 0.7, "mean_absolute_difference_in_changes_between_members_as_percent_of_their_mean_size": 18.2}, "LDA against r²SCAN+rVV10": {"on_each_member's_sign": {"agree": 3, "disagree": 0}, "on_each_pair's_order": {"agree": 2, "disagree": 0, "too_close_to_tell": 1}, "mean_difference": 0.2, "mean_absolute_difference_as_percent_of_the_mean_size": 0.4, "mean_absolute_difference_in_changes_between_members_as_percent_of_their_mean_size": 54.5}}}]}